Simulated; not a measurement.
{"formula": "Cs2PdI2Cl4", "space_group": "I4/mmm", "property": "Seebeck coefficient against doping and temperature", "of": {"carriers": "electrons"}, "method": {"name": "Boltzmann equation at a constant relaxation time, on r²SCAN's bands with spin–orbit coupling and without rVV10", "program": "The DFT code and BoltzTraP2 26.3.1", "known_error": "In our tests on 18 doped crystals with gaps under 1 eV in r²SCAN, it missed 76 measured coefficients by 24 μV/K in the median, and nine in ten by under 100."}, "notes": ["BoltzTraP2 interpolated the bands from 251 k-points that symmetry leaves distinct, and misses further points near the edges by about 1 meV.", "Each mass is that of one parabolic band with as many electrons and the same conductivity or Seebeck coefficient. Those are of the electrons alone, and count the undoped crystal's own among them.", "While one sign of carrier conducts, the coefficient depends on how the relaxation time changes with energy, and not on its length. The second set of values has scattering in proportion to the density of states, which in doped crystals missed measurements by more, nearly always falling short, and sometimes had the wrong sign.", "Doping only moves the Fermi level in the static crystal's bands, which is crude at 10²¹ per cm³. Phonon drag and polarons are left out, and whether the crystal can be so doped or so heated isn't calculated.", "The remaining notes are on the crystal's structure and ground state.", "With spin–orbit coupling a gap in r²SCAN+rVV10 is usually too narrow, so it needn't be nearer the real one than the gap without."], "caution": "Some of these results are doubtful; see the notes after them.", "values": {"net_doping_per_cm3": [1e+18, 1e+19, 1e+20, 1e+21], "seebeck_coefficient_microvolt_per_K": {"300 K": [-467, -275, -126, -28], "600 K": [-580, -390, -208, -51], "900 K": [-441, -426, -251, -67]}, "seebeck_coefficient_with_scattering_by_density_of_states_microvolt_per_K": {"300 K": [-389, -200, -56, -41], "600 K": [-497, -305, -136, -65], "900 K": [-437, -369, -198, -77]}, "seebeck_coefficient_by_axis_microvolt_per_K": {"a": {"300 K": [-440, -248, -90, 27], "600 K": [-478, -335, -150, 23], "900 K": [109, -252, -183, -3]}, "c": {"300 K": [-468, -277, -127, -29], "600 K": [-584, -392, -210, -52], "900 K": [-474, -432, -253, -68]}}, "conductivity_over_relaxation_time_1e18_per_ohm_m_s": {"300 K": [0.13, 1.3, 12, 92], "600 K": [0.12, 1.1, 11, 88], "900 K": [0.41, 1.1, 10, 83]}, "conductivity_over_relaxation_time_by_axis_1e18_per_ohm_m_s": {"a": {"300 K": [0.01, 0.099, 0.73, 1.5], "600 K": [0.007, 0.065, 0.53, 1.4], "900 K": [0.035, 0.055, 0.39, 1.3]}, "c": {"300 K": [0.37, 3.6, 34, 270], "600 K": [0.34, 3.3, 32, 260], "900 K": [1.2, 3.3, 30, 250]}}, "undoped_seebeck_coefficient_microvolt_per_K": {"600 K": -567, "900 K": -424}, "undoped_seebeck_coefficient_with_scattering_by_density_of_states_microvolt_per_K": {"600 K": -597, "900 K": -440}, "undoped_seebeck_coefficient_by_axis_microvolt_per_K": {"a": {"600 K": 221, "900 K": 180}, "c": {"600 K": -642, "900 K": -467}}, "undoped_conductivity_over_relaxation_time_1e18_per_ohm_m_s": {"600 K": 0.02, "900 K": 0.36}, "undoped_conductivity_over_relaxation_time_by_axis_1e18_per_ohm_m_s": {"a": {"600 K": 0.0026, "900 K": 0.036}, "c": {"600 K": 0.055, "900 K": 1.0}}, "undoped_carriers_of_each_sign_per_cm3": {"600 K": 1.6e+17, "900 K": 3.1e+18}, "fermi_level_above_the_conduction_band_bottom_eV": {"300 K": [-0.07, -0.01, 0.09, 0.3], "600 K": [-0.21, -0.09, 0.05, 0.3], "900 K": [-0.28, -0.19, 0.0, 0.3]}, "conductivity_mass_in_electron_masses": {"300 K": [0.22, 0.22, 0.24, 0.31], "600 K": [0.24, 0.25, 0.26, 0.32], "900 K": [0.27, 0.27, 0.28, 0.34]}, "seebeck_mass_in_electron_masses": {"300 K": [0.81, 0.83, 1.0, 0.95], "600 K": [1.0, 1.0, 1.1, 0.86], "900 K": [1.1, 1.1, 1.1, 0.77]}, "highest_power_factor_over_relaxation_time_1e10_W_per_m_K2_s": {"300 K": 22, "600 K": 56, "900 K": 78}, "doping_at_that_power_factor_per_cm3": {"300 K": 3e+20, "600 K": 3e+20, "900 K": 3e+20}, "seebeck_coefficient_at_that_power_factor_microvolt_per_K": {"300 K": -86, "600 K": -143, "900 K": -169}, "with_a_coefficient_of_at_least_100_microvolt_per_K": {"highest_power_factor_over_relaxation_time_1e10_W_per_m_K2_s": {"300 K": 21}, "doping_at_that_power_factor_per_cm3": {"300 K": 2e+20}, "seebeck_coefficient_at_that_power_factor_microvolt_per_K": {"300 K": -101}}, "gap_of_these_bands_eV": 0.67}, "structure": {"cell": {"a": 8.082, "c": 8.817}, "sites": [["Cs", "4d", 0, 0.5, 0.25], ["Pd", "2a", 0, 0, 0], ["I", "4e", 0, 0, 0.3391], ["Cl", "8h", 0.2026, 0.2026, 0]], "relaxed_in": "r²SCAN+rVV10", "starting_structure": "a measured one from the Crystallography Open Database"}, "ground_state": {"method": "r²SCAN+rVV10", "program": "dft", "energy_above_hull_meV_per_atom": 0, "magnetic_order": "none"}, "notes_on_the_results": {"notes": ["The undoped crystal's own electrons and holes change the coefficient by 10 μV/K or more up to 10¹⁹ per cm³ at 900 K, and the second set's often at heavier doping and lower temperature too. Those values hang on the gap, and on giving electrons and holes the same relaxation time. r²SCAN usually makes a gap too narrow. HSE06 gives these bands a gap of 1.30 eV.", "The bands have a gap of 0.67 eV, against a gap of 0.90 eV without spin–orbit coupling.", "Within 0.3 eV of their bottom, the conduction bands have minima at the zone-boundary point k = (0, 0, 1) (one valley). Here k is in the reciprocal axes of the conventional cell. Valleys with a barrier of under 15 meV between them count as one.", "The undoped values hang on the gap, and the coefficient above all on the assumption that electrons and holes have the same relaxation time. At 300 K the gap is too wide for the sums to give them.", "The values without an axis are for grains of all orientations side by side. It can conduct under 5% as well in the plane of a and b as it does at best, so the coefficient there is of little use, and a few carriers of the other sign can set it.", "The highest power factor is sought among the dopings of 10¹⁷ to 10²¹ per cm³ that give the coefficient the carriers' own sign, and leave the Fermi level within 0.5 eV of the gap. At 300 K its coefficient is under 100 μV/K in size, so the carriers' own conduction of heat would leave a poor thermoelectric.", "The remaining notes are on the crystal's structure and ground state.", "In our tests on compounds of Rh, Ir, Pd, Pt or Au with oxygen or a halogen, so narrow a gap in r²SCAN+rVV10 was typically 45 to 65% narrower than HSE06's, which may itself be too wide."]}, "run_times": {"this_property": ["r²SCAN single point, 2 runs (9 atoms): 7 s (32 k-points) and 9 s (5×5×5 k-mesh) on 4 vCPUs (AMD EPYC).", "r²SCAN single point with band energies, 2 runs (9 atoms, 5×5×5 k-mesh): 9 s (bands at 10 k-points) and 15 s (bands at 57 k-points) on 4 vCPUs (AMD EPYC).", "r²SCAN+SOC single point with band energies, 4 runs (9 atoms, 4×4×4 k-mesh): from 12 s (bands at 18 k-points) to 45 s (bands at 110 k-points) on 16 vCPUs (AMD EPYC), summing to 1.8 min.", "BoltzTraP2, band interpolation and Boltzmann transport (9 atoms, 8 bands, 251 irreducible k-points): 8 s on 4 vCPUs (AMD EPYC).", "BoltzTraP2, band interpolation and search for valleys (9 atoms, 8 bands, 251 irreducible k-points): 6 s on 4 vCPUs (AMD EPYC).", "Together these used 32 vCPU-minutes."]}}